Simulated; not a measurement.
{"formula": "NaTlYCl5", "space_group": "C2/c", "property": "relaxed structure and formation energy", "method": {"name": "r²SCAN+rVV10", "program": "our DFT code"}, "notes": ["The values with spin–orbit coupling rest on a further run, with no atom moved. All the others leave it out. In our tests on six compounds, our DFT code and VASP differed by 0.01 eV per atom on average in the coupling's effect on the formation energy.", "The hull is built from a list of measured and predicted phases of these elements, in the same method. Most of those were relaxed by a learned potential and then loosely by DFT, which in a few left the potential's cell as it was.", "In our tests the cohesive energies of 22 transition metals missed by 0.4 eV per atom on average, and a compound carries its elements' errors in proportion.", "Without spin–orbit coupling, which lowers free atoms of Tl, Pb, Bi and Po, the cohesive energy is too high.", "A label such as Cl1 counts that element's sites, in the structure's order.", "The formation energy is relative to bcc Na, hcp Tl, hcp Y (ferromagnetic in r²SCAN+rVV10, unlike the real metal; the moments lower that metal by about 40 meV per Y atom) and Cl₂ molecules.", "Our list of phases has no other structure of this formula, so none was compared.", "The gap of a halide in r²SCAN+rVV10 is typically 25 to 35% too narrow, by our tests.", "With spin–orbit coupling a gap in r²SCAN+rVV10 is usually too narrow, so it needn't be nearer the real one than the gap without."], "values": {"formation_energy_eV_per_atom": -2.154, "energy_above_hull_meV_per_atom": 68, "cohesive_energy_eV_per_atom": 3.95, "band_gap_eV": 4.64, "gap_is_direct": false, "least_direct_gap_eV": 4.76, "density_g_per_cm3": 3.46, "volume_Å3_per_atom": 29.61, "magnetic_order": "none", "formation_energy_with_spin_orbit_eV_per_atom": -2.13, "band_gap_with_spin_orbit_eV": 4.37, "least_direct_gap_with_spin_orbit_eV": 4.49, "dimensions_of_bonding": 3, "is_polar": false, "nearest_neighbours_Å": {"Na–Cl": 2.61, "Y–Cl": 2.61, "Tl–Cl": 3.11}, "neighbours": {"Na": "4 Cl (2 at 2.61 and 2 at 2.66 Å) and 1 Tl at 3.82 Å [NaCl₄, with angles of 94, 98, 121 and 122°]", "Tl": "7 Cl at 3.11 to 3.53 Å and 1 Na at 3.82 Å [2 more Cl at 3.96 Å]", "Y": "6 Cl (2 at 2.61, 2 at 2.63 and 2 at 2.66 Å) [YCl₆ octahedron, angles 83 to 97°]", "Cl1": "2 Y at 2.66 Å (128° apart) and 1 Tl at 3.29 Å", "Cl2": "1 Y at 2.61 Å, 1 Na at 2.61 Å and 1 Tl at 3.11 Å", "Cl3": "1 Y at 2.63 Å, 1 Na at 2.66 Å and 2 Tl at 3.43 and 3.53 Å"}, "lowest_mixture_of_other_formulas": [{"formula": "TlY2Cl7", "space_group": "P2_1/c", "share_of_atoms": 0.417, "formation_energy_eV_per_atom": -2.433, "structure_is_by_analogy": true}, {"formula": "Tl2YCl5", "space_group": "Pnma", "share_of_atoms": 0.333, "formation_energy_eV_per_atom": -2.012, "structure_is_from": "Alexandria"}, {"formula": "NaCl", "space_group": "Fm-3m", "share_of_atoms": 0.25, "formation_energy_eV_per_atom": -2.147, "structure_is_from": "the Materials Project"}], "energy_above_that_mixture_meV_per_atom": 68}, "structure": {"cell": {"a": 8.286, "b": 12.343, "c": 9.597, "beta": 105.17}, "sites": [["Na", "4e", 0, 0.33, 0.25], ["Tl", "4e", 0, 0.6397, 0.25], ["Y", "4a", 0, 0, 0], ["Cl", "4e", 0, 0.9061, 0.25], ["Cl", "8f", 0.1236, 0.1853, 0.1085], ["Cl", "8f", 0.1908, 0.4355, 0.4756]], "relaxed_in": "r²SCAN+rVV10", "before_relaxation": {"source": "a calculated one from the Alexandria database", "space_group": "C2/c", "cell": {"a": 8.641, "b": 13.002, "c": 10.069, "beta": 110.17}, "sites": [["Na", "4e", 0, 0.3131, 0.25], ["Tl", "4e", 0, 0.6409, 0.25], ["Y", "4a", 0, 0, 0], ["Cl", "4e", 0, 0.9256, 0.25], ["Cl", "8f", 0.1111, 0.1835, 0.0996], ["Cl", "8f", 0.1885, 0.4452, 0.4438]]}}, "notes_on_the_results": {"notes": ["DFT reaches this structure both by itself and after a learned potential has taken the relaxation's first steps. No distortion of lower symmetry was looked for, except any that an order of spins or orbitals brings, so the crystal may be unstable against one.", "Through its 4 Cl, Na shares an edge with 1 Tl, and corners with 4 Tl and 4 Y. Through its 7 Cl, Tl shares edges with 1 Na, 2 Tl and 2 Y, and corners with 4 Na and 4 Y. Through its 6 Cl, Y shares edges with 2 Tl, and corners with 4 Na, 4 Tl and 2 Y (Y–Cl–Y 128°).", "No moments survive from a start with parallel spins.", "The band gap is indirect, from Γ to the zone-boundary point k = (0, 1, 0). The least direct gap lies at the zone-boundary point k = (0, 1, 0). Here k is in the reciprocal axes of the conventional cell."], "on_the_method": {"known_error": "On compounds with a large volume per atom in our tests, it missed measured formation enthalpies by 0.06 eV per atom and volumes by 1.7% on average. Its competing phases and elements may have used any of our builds. Put on one zero, their energies agreed within 0.13 meV per atom in nine of ten, but about one magnetic run in fifty ended in another state."}}, "run_times": {"relaxation_and_ground_state": ["The learned potential PET-MAD, first guess at the structure, which DFT may not use (16 atoms): 10 s on 4 vCPUs (Intel Xeon).", "Our DFT code, r²SCAN+rVV10 single point, 2 runs (16 atoms, 3×3×3 k-mesh, spin-polarised): 9 to 17 s each on 16 vCPUs (Intel Xeon).", "Our DFT code, r²SCAN+rVV10 single point (16 atoms, 18 k-points): 14 s on 4 vCPUs (Intel Xeon).", "Our DFT code, r²SCAN+rVV10 relaxation, 4 runs (16 atoms): from 6 s (18 k-points, 2 steps) to 18 s (16 k-points, 6 steps) on 16 vCPUs (Intel Xeon), summing to 49 s.", "Our DFT code, r²SCAN+rVV10 single point with band energies, 2 runs (16 atoms, 3×3×3 k-mesh): 9 s (bands at 29 k-points) and 13 s (bands at 55 k-points) on 16 vCPUs (Intel Xeon).", "Our DFT code, r²SCAN+rVV10+SOC single point with band energies, 2 runs (16 atoms, 18 k-points): 17 s (bands at 11 k-points) and 20 s (with a search for the band edges over many further k-points) on 16 vCPUs (Intel Xeon).", "Together these used 37 vCPU-minutes."]}}